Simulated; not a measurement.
{"formula": "Sr2SnF8", "space_group": "Cm", "property": "refractive index and optical absorption", "method": {"name": "r²SCAN by independent particles, moved to HSE06's gap, without excitons, local fields, phonons or spin–orbit coupling", "program": "dft", "known_error": "In our tests on 54 crystals with direct gaps over 1.2 eV, it missed the refractive index measured below the gap by 3% on average, while Abbe numbers were about a quarter too high, and absorption near the edge was often only half the measured."}, "notes": ["The onsets rest on HSE06's gap, which is too narrow in such halides, and leave out excitons, which lower a real edge and so take back part of that error. In our tests on five, that gap lay from 1.5 eV under the measured edge of absorption to 0.3 above it.", "The remaining notes are on the crystal's structure and ground state.", "The gap of a halide in r²SCAN is typically 25 to 35% too narrow, by our tests."], "values": {"refractive_index_at_long_wavelengths": 1.51, "electronic_permittivity": 2.29, "refractive_index_at_589_nm": 1.52, "birefringence_at_long_wavelengths": 0.005, "birefringence_at_589_nm": 0.005, "abbe_number": 88, "onset_of_direct_absorption_at_1_per_μm_eV": 6.81, "onset_above_band_gap_eV": 0.11, "onset_of_direct_absorption_at_10_per_μm_eV": 7.43, "direct_absorption_at_589_nm_per_μm": 0, "efficiency_of_an_ideal_solar_cell_0.5_μm_thick_by_direct_absorption_percent": 0.0}, "structure": {"cell": {"a": 6.252, "b": 14.396, "c": 4.02, "beta": 125.55}, "sites": [["Sr", "4b", 0, 0.1691, 0], ["Sn", "2a", 0.4877, 0, 0.0624], ["F", "2a", 0.1696, 0, 0.0897], ["F", "2a", 0.6237, 0, 0.6804], ["F", "4b", 0.0042, 0.2716, 0.4955], ["F", "4b", 0.2699, 0.4039, 0.3077], ["F", "4b", 0.2839, 0.1106, 0.7415]], "relaxed_in": "r²SCAN", "starting_structure": "a calculated one from the Alexandria database"}, "ground_state": {"method": "r²SCAN", "program": "dft", "energy_above_hull_meV_per_atom": 36, "magnetic_order": "none"}, "notes_on_the_results": {"notes": ["Every transition is moved up by 1.39 eV, which makes the least direct gap 6.70 eV, as in HSE06. That is also its band gap.", "The transition across r²SCAN's least direct gap, at Γ, is weak: its Kane energy 2|p|²/m is 0.54 eV, as a mean over polarisations. The first transition at that point whose mean Kane energy is 1 eV or more lies 0.14 eV higher.", "Some polarisation reaches 1 per μm at 6.72 eV, and at 7.00 eV all of them do, a spread of 0.28 eV. The first polarisation lies at 9° from a and the last at 51° from c, 84° apart.", "Up to 14 eV, the mean ε₂, smoothed by 0.1 eV, has peaks of 0.78 at 8.9 eV and 2.6 at 12.0 eV.", "The remaining notes are on the crystal's structure and ground state.", "Another structure of this formula, one from Alexandria in space group C2/m, lies 28 meV per atom below the crystal."]}, "run_times": {"this_property": ["HSE06 single point with band energies (11 atoms, 40 k-points, bands at 6 k-points): 17 s on 16 vCPUs (AMD EPYC).", "r²SCAN single point with independent-particle optics (11 atoms, 120 k-points, 88 bands, k·p interpolation between the k-points): 55 s on 4 vCPUs (AMD EPYC).", "r²SCAN single point with independent-particle optics (11 atoms, 120 k-points, 1 k-point for the optics, 31 empty bands): 24 s on 4 vCPUs (AMD EPYC).", "Together these used 9.8 vCPU-minutes."]}}